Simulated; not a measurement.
{"formula": "Mg3IrCu2In3", "space_group": "P-62m", "property": "electric field gradients and quadrupole couplings", "method": {"name": "r²SCAN", "program": "dft", "known_error": "In our tests on 74 crystals, 83 quadrupole couplings of various elements lay typically 10% from the measured ones, and within 25% four times in five, though small ones can be far off."}, "notes": ["Spin–orbit coupling is left out, which can move the gradients at and beside Ir and In. In our tests it moved some heavy elements' by next to nothing, and Bi's in Bi₂Se₃ by over half."], "caution": "Some of these results are doubtful; see the notes after them.", "structure": {"cell": {"a": 7.647, "c": 3.185}, "sites": [["Mg", "3f", 0.2761, 0, 0], ["Ir", "1b", 0, 0, 0.5], ["Cu", "2c", "1/3", "2/3", 0], ["In", "3g", 0.6243, 0, 0.5]], "relaxed_in": "r²SCAN", "starting_structure": "a calculated one from the Alexandria database"}, "values": {"sites": null}, "ground_state": {"method": "r²SCAN", "program": "dft", "energy_above_hull_meV_per_atom": 73, "magnetic_order": "none"}, "notes_on_the_results": {"notes": ["The gradients are for atoms at rest. Vzz is the tensor's principal value of largest size, in 10²¹ V/m², and η its asymmetry. C_Q is the size of eQVzz/h, for ¹⁹¹Ir, which has spin 3/2 and Q = +816 mb (Stone, IAEA, INDC(NDS)-0833, 2021). None is given as a value, since a gradient at Ir didn't settle.", "The gradient at Ir didn't settle, since its Vzz of about −0.69 changes by 0.23 on a coarser mesh of k-points.", "Vzz at other sites: Mg +1.44 (with η = 0.92, so of unsure sign), Cu +0.51, In +8.22 (with η = 0.87, so of unsure sign).", "At another element's site that isn't called unsure, a coarser mesh of k-points may change the gradient by up to a quarter, or by 0.04 × 10²¹ V/m² where it is small."]}, "run_times": {"this_property": ["r²SCAN single point with electric field gradients (9 atoms, 3,146 k-points, 800 eV cutoff): 74 s on 16 vCPUs (AMD EPYC).", "r²SCAN single point with electric field gradients (9 atoms, 1,620 k-points, 800 eV cutoff): 2.4 min on 4 vCPUs (AMD EPYC).", "Together these used 29 vCPU-minutes."]}}